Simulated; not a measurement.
{"formula": "C20H18O", "space_group": "P-1", "property": "Bader charges", "method": {"name": "r²SCAN+rVV10, with Bader's analysis of the density", "program": "our DFT code", "known_error": "In our tests on over 100 crystals, our DFT code's and VASP's mean charges of an element differed by 0.01 e in the median, and by about 0.3 e at most, in perchlorates, where our DFT code's match a calculation with all the electrons."}, "notes": ["Sites are numbered by element in the order of the structure's list, and are given only where an element's atoms differ by 0.05 e or more.", "A Bader charge is not an oxidation state: in a salt it's usually smaller, and in an alloy it also counts how the atoms share the space.", "Our own script averages the atoms' charges, and gives any maximum of the density on a bond between two like atoms of a non-metal or metalloid to those atoms.", "The remaining notes are on the crystal's structure and ground state.", "In a crystal of molecules, the gap in r²SCAN+rVV10 was typically 35 to 45% narrower than by G₀W₀ in our tests."], "structure": {"cell": {"a": 7.838, "b": 9.518, "c": 9.821, "alpha": 109.35, "beta": 101.65, "gamma": 92.06}, "sites": [["C", "2i", 0.0106, 0.013, 0.2717], ["C", "2i", 0.0501, 0.7873, 0.5179], ["C", "2i", 0.0619, 0.1166, 0.4176], ["C", "2i", 0.0954, 0.6612, 0.139], ["C", "2i", 0.1007, 0.4092, 0.281], ["C", "2i", 0.1578, 0.9916, 0.8144], ["C", "2i", 0.162, 0.9305, 0.2398], ["C", "2i", 0.1646, 0.797, 0.1047], ["C", "2i", 0.2174, 0.7922, 0.6019], ["C", "2i", 0.2227, 0.0966, 0.971], ["C", "2i", 0.2485, 0.1051, 0.4818], ["C", "2i", 0.2481, 0.5892, 0.1859], ["C", "2i", 0.2682, 0.8916, 0.7473], ["C", "2i", 0.2569, 0.4769, 0.2494], ["C", "2i", 0.2974, 0.984, 0.3595], ["C", "2i", 0.35, 0.7648, 0.0845], ["C", "2i", 0.3959, 0.6501, 0.1567], ["C", "2i", 0.4301, 0.5067, 0.7417], ["C", "2i", 0.422, 0.4313, 0.2857], ["C", "2i", 0.4416, 0.3979, 0.8083], ["H", "2i", 0.0076, 0.7103, 0.4048], ["H", "2i", -0.021, 0.4207, 0.2113], ["H", "2i", 0.079, 0.8046, 0.0059], ["H", "2i", 0.1105, 0.2913, 0.2661], ["H", "2i", 0.0931, 0.4646, 0.3964], ["H", "2i", 0.1441, 0.0781, 0.045], ["H", "2i", 0.2196, 0.2136, 0.9786], ["H", "2i", 0.2618, 0.0768, 0.5828], ["H", "2i", 0.3088, 0.7189, 0.5535], ["H", "2i", 0.3038, 0.5447, 0.7109], ["H", "2i", 0.3312, 0.2118, 0.5147], ["H", "2i", 0.3571, 0.0803, 0.0144], ["H", "2i", 0.3498, 0.7174, 0.9665], ["H", "2i", 0.3261, 0.3528, 0.8313], ["H", "2i", 0.3989, 0.8925, 0.8112], ["H", "2i", 0.4246, 0.943, 0.3689], ["H", "2i", 0.4448, 0.8649, 0.132], ["H", "2i", 0.4341, 0.3448, 0.3355], ["O", "2i", 0.0582, 0.3724, 0.8675]], "relaxed_in": "r²SCAN+rVV10", "starting_structure": "a measured one from the Crystallography Open Database"}, "values": {"mean_charges_e": {"C": 0.02, "H": 0.04, "O": -1.22}, "charges_of_unlike_sites_e": {"C1": -0.05, "C2": -0.03, "C3": -0.03, "C4": 1.03, "C5": -0.03, "C6": -0.01, "C7": -0.05, "C8": 0.0, "C9": -0.05, "C10": -0.03, "C11": -0.01, "C12": -0.04, "C13": -0.06, "C14": 0.0, "C15": -0.07, "C16": 0.0, "C17": -0.04, "C18": -0.06, "C19": -0.04, "C20": -0.02, "H1": 0.07, "H2": 0.05, "H3": 0.05, "H4": 0.04, "H5": 0.03, "H6": 0.02, "H7": 0.07, "H8": 0.07, "H9": 0.04, "H10": 0.05, "H11": 0.05, "H12": 0.0, "H13": 0.04, "H14": 0.11, "H15": 0.02, "H16": 0.05, "H17": 0.03, "H18": 0.03}, "mean_basin_volumes_Å3": {"C": 10.0, "H": 6.6, "O": 16.8}}, "ground_state": {"method": "r²SCAN+rVV10", "program": "our DFT code", "energy_above_hull_meV_per_atom": 147, "magnetic_order": "none"}, "run_times": {"this_property": ["Our DFT code, r²SCAN+rVV10 single point with Bader charges (78 atoms, 60 k-points): 36 s on 16 vCPUs (AMD EPYC)."]}}